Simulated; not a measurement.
{"formula": "Y2Mn3Si5", "space_group": "P4/mnc", "property": "Bader charges", "method": {"name": "r²SCAN, with Bader's analysis of the density", "program": "our DFT code", "known_error": "In our tests on over 100 crystals, our DFT code's and VASP's mean charges of an element differed by 0.01 e in the median, and by about 0.3 e at most, in perchlorates, where our DFT code's match a calculation with all the electrons."}, "notes": ["Sites are numbered by element in the order of the structure's list, and are given only where an element's atoms differ by 0.05 e or more.", "A Bader charge is not an oxidation state: in a salt it's usually smaller, and in an alloy it also counts how the atoms share the space.", "Our own script averages the atoms' charges, and gives any maximum of the density on a bond between two like atoms of a non-metal or metalloid to those atoms.", "Electrons between the atoms, as in an electride, count as an atom's unless the density has a maximum there.", "The remaining notes are on the crystal's structure and ground state.", "r²SCAN can give a metal moments that are too large, or that the real one lacks, and can choose the wrong order."], "caution": "The crystal's structure or ground state is in some doubt; see the notes after the results.", "values": {"mean_charges_e": {"Y": 1.62, "Mn": 0.13, "Si": -0.73}, "charges_of_unlike_sites_e": {"Mn1": 0.08, "Mn2": 0.15, "Si1": -0.93, "Si2": -0.64, "Si3": -0.71}, "mean_basin_volumes_Å3": {"Y": 14.5, "Mn": 12.5, "Si": 17.8}}, "structure": {"cell": {"a": 10.63, "c": 5.506}, "sites": [["Y", "8h", 0.0744, 0.2402, 0], ["Mn", "4d", 0, 0.5, 0.25], ["Mn", "8h", 0.3611, 0.6178, 0], ["Si", "4e", 0, 0, 0.2273], ["Si", "8g", 0.175, 0.675, 0.25], ["Si", "8h", 0.1822, 0.4799, 0]], "relaxed_in": "r²SCAN", "starting_structure": "a calculated one from the Materials Project"}, "ground_state": {"method": "r²SCAN", "program": "our DFT code", "energy_above_hull_meV_per_atom": 0, "magnetic_order": "ferrimagnetic", "kind_of_order_is_decided_in_this_method": false}, "notes_on_the_results": {"notes": ["The remaining notes are on the crystal's structure and ground state.", "Learned potentials relaxed some other structures of this formula and put them higher, and DFT didn't calculate them, so one may still be lower.", "The magnetic order is undecided, since the lowest states are too close to rank with confidence.", "In its magnetic order, a distortion shifts atoms by up to 0.07 Å, which is averaged out in the structure that is given."]}, "run_times": {"this_property": ["Our DFT code, r²SCAN single point with Bader charges (40 atoms, 192 k-points, spin-polarised): 2.0 min on 16 vCPUs (AMD EPYC)."]}}